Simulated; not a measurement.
{"material": "amorphous La₅₀Y₂₂Hf₁₆Zr₁₂ oxide", "family": "amorphous high-κ oxides", "design": {"base": "La", "second": "Zr", "second_percent": 12, "third": "Hf", "third_percent": 16, "fourth": "Y", "fourth_percent": 22, "nitrogen": 0}, "nominal_atomic_percent": {"Hf": 6.06, "La": 18.94, "O": 62.12, "Y": 8.33, "Zr": 4.55}, "method": "One cell of this glass, which learned potentials quenched from the melt and DFT then relaxed. One cell's values scatter about the glass's. Springs kept the hot anions from pairing. So fast a quench leaves more disorder than a real glass has, and the composition may really crystallise or unmix. VASP then calculated the cells in r²SCAN+rVV10 at one k-point, without spin. A cell counts as relaxed if no force is over 0.15 eV/Å. A learned potential proposes how the ions follow a strain or a field, and directions in which it slides are pinned. That can leave one cell's modulus a fifth too high. The moduli are Voigt's averages, an upper bound. Neighbours are counted within 1.32 times the cation's usual distance to its three nearest anions, and their means are over the cations. The mean bond length averages each kind of bond's median. The formation energy is from the elements' crystals and molecules, whose runs had their own cutoff and k-meshes, with no correction. The electrons' responses are plain r²SCAN's. The spectrum is of independent electrons on a finer mesh, with the empty bands raised by HSE06's shift. Tauc's line is fitted where α is 30,000 to 200,000 per cm, and no gap is given where it ends well below the cells' lowest transitions. The index is at 633 nm, from ε∞ in a finite field, with that spectrum's dispersion.", "check_against_measurements": {"summary": "Against measurements on dense films and bulk glasses of oxides and oxynitrides, this method's mean error, and its root-mean-square error in a change, were: density 1% low and 5% (45 cases); Young's modulus 18% low and 21% (29 cases); index 1% high and 3% (34 cases); dielectric constant κ 3% low and 37% (76 cases); Tauc gap 13% low and 23% (31 cases, and 1 with no value). Over amorphous materials of all sorts, they were 1% high and 2% for 50 bond lengths, and 1% high and 13% for 53 coordination numbers. No formation energy or thermal conductivity was compared.", "properties": {"density": {"bar": "met", "least_change_taken_as_resolved": "12%"}, "Young's modulus": {"bar": "missed, with an error in a change of 21% (23% among films), against a bar of 11% and 64% for predicting no change", "least_change_taken_as_resolved": "26%"}, "refractive index": {"bar": "missed, with an error in a change of 4.1% among films, against a bar of 3.5% and 19% for predicting no change", "least_change_taken_as_resolved": "7%"}, "dielectric constant κ": {"bar": "missed, with an error in a change of 37% (45% among films), against a bar of 15% and 90% for predicting no change", "least_change_taken_as_resolved": "57%"}, "Tauc gap": {"bar": "missed, with an error in a change of 23%, against a bar of 9% and 39% for predicting no change", "least_change_taken_as_resolved": "26%"}, "mean bond length": {"bar": "missed, with an error in a change of 2.7% among films, against a bar of 2% and 22% for predicting no change", "least_change_taken_as_resolved": "4%"}, "mean coordination number": {"bar": "missed, with an error in a change of 13% (15% among films), against a bar of 10% and 69% for predicting no change", "least_change_taken_as_resolved": "17%"}}}, "known_limit": "In the comparison with measurements, five of nine films with much La or Zr had a calculated κ of 1.6 to 1.8 times the measured one, though two of LaLuO₃ had a third too little. So a rise in κ that comes from adding either may not be real.", "atoms_in_the_cell": {"Hf": 6, "La": 19, "O": 62, "Y": 9, "Zr": 4}, "density_g_per_cm3": 6.321, "youngs_modulus_gpa": 99.139, "mean_coordination": 6.289, "mean_bond_length_angstrom": 2.324, "formation_energy_ev_per_atom": -3.751, "static_dielectric_constant": 21.506, "refractive_index": 2.054, "tauc_gap_ev": 5.292, "bulk_modulus_gpa": 93.913, "shear_modulus_gpa": 37.437, "electronic_dielectric_constant": 4.091, "hse06_gap_between_levels_at_gamma_ev": 5.045, "failures": [], "structure_from_the_learned_potential": {"cubic_cell_side_angstrom": 11.548, "positions_angstrom": {"Hf": [[1.927, 2.677, 3.183], [7.53, 8.567, 5.687], [4.126, 2.583, 6.6], [0.522, 10.907, 2.174], [6.246, 6.45, 10.999], [9.599, 5.378, 5.899]], "La": [[1.434, 4.574, 0.291], [6.42, 1.177, 9.921], [5.895, 11.318, 1.78], [1.561, 0.339, 5.357], [0.417, 8.463, 6.044], [4.311, 5.083, 2.124], [6.883, 2.978, 4.327], [0.483, 9.933, 10.409], [3.487, 10.817, 8.365], [0.646, 7.29, 2.658], [0.28, 5.619, 8.676], [7.681, 6.9, 2.892], [3.472, 7.306, 8.631], [10.338, 1.589, 0.411], [4.142, 8.863, 4.688], [2.671, 5.473, 5.575], [6.29, 5.658, 6.958], [1.004, 2.047, 8.72], [3.564, 8.528, 0.624]], "O": [[10.425, 0.457, 2.54], [2.045, 0.242, 9.696], [4.712, 0.522, 11.356], [5.99, 11.099, 8.265], [0.185, 2.495, 4.414], [8.094, 4.137, 6.982], [9.242, 5.651, 9.308], [9.144, 3.822, 4.541], [6.171, 7.843, 4.286], [2.579, 6.544, 1.327], [11.129, 9.547, 8.014], [7.341, 7.99, 7.663], [7.885, 7.804, 10.638], [8.293, 0.981, 4.916], [2.131, 7.553, 4.44], [8.892, 9.978, 9.466], [2.608, 9.097, 9.848], [0.826, 0.332, 0.431], [9.152, 3.339, 1.648], [2.528, 9.923, 6.351], [1.259, 9.198, 1.304], [5.152, 8.145, 10.301], [8.677, 10.289, 6.461], [11.075, 7.499, 10.158], [1.61, 6.799, 7.206], [7.916, 10.233, 2.219], [9.328, 7.839, 1.424], [7.987, 2.734, 10.715], [7.771, 5.57, 0.527], [6.549, 2.034, 2.088], [5.473, 7.012, 1.209], [10.848, 5.932, 4.37], [3.246, 2.999, 1.633], [10.405, 6.882, 7.025], [5.449, 5.78, 9.177], [2.908, 3.983, 7.556], [8.416, 1.212, 7.803], [5.0, 4.191, 5.578], [8.943, 8.618, 4.327], [0.083, 10.062, 4.078], [2.434, 2.886, 10.436], [5.399, 4.459, 0.002], [6.98, 10.618, 11.263], [2.773, 1.132, 7.217], [11.253, 0.697, 6.812], [11.198, 5.594, 1.381], [1.969, 4.704, 3.366], [2.435, 5.677, 9.895], [6.162, 10.115, 5.581], [10.735, 3.903, 7.174], [10.722, 0.722, 9.588], [5.134, 2.532, 8.464], [1.986, 0.544, 2.905], [0.487, 2.859, 1.626], [4.304, 9.778, 2.446], [7.962, 6.415, 5.441], [6.568, 4.695, 2.769], [11.186, 3.694, 10.139], [4.34, 7.005, 6.436], [5.685, 1.476, 5.802], [10.313, 10.422, 0.458], [2.992, 2.352, 4.868]], "Y": [[6.717, 9.334, 9.398], [10.014, 2.217, 5.801], [9.427, 7.901, 8.697], [10.711, 4.079, 3.015], [2.751, 1.26, 0.224], [9.722, 6.27, 11.457], [9.303, 10.726, 3.901], [4.059, 4.075, 9.61], [9.099, 3.569, 8.88]], "Zr": [[7.055, 0.169, 6.475], [9.877, 11.196, 8.103], [7.3, 3.602, 0.986], [8.634, 9.501, 0.449]]}}, "structure_relaxed_by_dft": {"cubic_cell_side_angstrom": 11.551, "positions_angstrom": {"Hf": [[1.934, 2.67, 3.178], [7.526, 8.568, 5.7], [4.127, 2.583, 6.584], [0.481, 10.915, 2.151], [6.238, 6.448, 11.015], [9.604, 5.384, 5.891]], "La": [[1.448, 4.576, 0.286], [6.432, 1.173, 9.91], [5.916, 11.32, 1.752], [1.547, 0.34, 5.347], [0.424, 8.469, 6.057], [4.323, 5.089, 2.161], [6.905, 2.991, 4.34], [0.485, 9.927, 10.402], [3.483, 10.854, 8.381], [0.654, 7.29, 2.65], [0.278, 5.621, 8.668], [7.672, 6.928, 2.879], [3.468, 7.313, 8.637], [10.334, 1.616, 0.394], [4.152, 8.889, 4.689], [2.692, 5.481, 5.569], [6.291, 5.659, 6.955], [0.998, 2.049, 8.726], [3.566, 8.529, 0.632]], "O": [[10.391, 0.477, 2.534], [2.027, 0.255, 9.704], [4.703, 0.503, 11.325], [5.985, 11.079, 8.272], [0.189, 2.483, 4.418], [8.097, 4.124, 6.959], [9.198, 5.641, 9.308], [9.159, 3.822, 4.538], [6.16, 7.839, 4.304], [2.597, 6.537, 1.331], [11.137, 9.551, 8.023], [7.337, 7.981, 7.675], [7.882, 7.797, 10.654], [8.308, 0.977, 4.947], [2.154, 7.563, 4.429], [8.923, 9.958, 9.503], [2.619, 9.117, 9.854], [0.816, 0.355, 0.425], [9.162, 3.379, 1.634], [2.538, 9.928, 6.356], [1.257, 9.209, 1.293], [5.157, 8.14, 10.318], [8.664, 10.278, 6.498], [11.081, 7.469, 10.154], [1.604, 6.803, 7.207], [7.918, 10.198, 2.214], [9.355, 7.827, 1.418], [7.996, 2.714, 10.732], [7.769, 5.574, 0.528], [6.565, 2.032, 2.099], [5.488, 7.018, 1.234], [10.843, 5.947, 4.368], [3.248, 3.01, 1.633], [10.4, 6.88, 7.032], [5.455, 5.78, 9.171], [2.934, 4.005, 7.545], [8.382, 1.195, 7.851], [4.991, 4.194, 5.534], [8.94, 8.623, 4.339], [0.059, 10.068, 4.063], [2.447, 2.883, 10.435], [5.401, 4.468, 0.004], [7.006, 10.624, 11.257], [2.761, 1.152, 7.216], [11.234, 0.684, 6.807], [11.214, 5.593, 1.384], [1.963, 4.696, 3.39], [2.444, 5.674, 9.882], [6.16, 10.121, 5.584], [10.738, 3.914, 7.171], [10.703, 0.748, 9.584], [5.138, 2.531, 8.45], [1.952, 0.548, 2.905], [0.492, 2.862, 1.628], [4.317, 9.8, 2.44], [7.965, 6.424, 5.446], [6.583, 4.7, 2.769], [11.181, 3.711, 10.145], [4.348, 7.011, 6.448], [5.69, 1.482, 5.801], [10.347, 10.412, 0.503], [2.993, 2.331, 4.863]], "Y": [[6.73, 9.324, 9.415], [10.029, 2.225, 5.794], [9.423, 7.885, 8.706], [10.729, 4.082, 3.012], [2.754, 1.256, 0.23], [9.726, 6.242, 11.461], [9.298, 10.733, 3.904], [4.067, 4.071, 9.596], [9.094, 3.558, 8.879]], "Zr": [[7.047, 0.17, 6.485], [9.869, 11.198, 8.109], [7.296, 3.607, 0.994], [8.658, 9.495, 0.444]]}}, "run_times": ["melt and quench on the learned potential PET-MAD-S 1.6 (with VASP's single points, to correct its pressure), 6 runs (98 to 103 atoms): 5,272 to 13,126 s each on 4 vCPUs (AMD EPYC, Intel Xeon).", "r²SCAN+rVV10 relaxation in VASP, 6 runs (98 to 103 atoms): 504 to 3,157 s each on 16 vCPUs (AMD EPYC, Intel Xeon).", "r²SCAN response to a field in VASP, 4 runs (98 to 103 atoms): 2,719 to 5,197 s each on 16 vCPUs (AMD EPYC, Intel Xeon).", "r²SCAN+rVV10 force constants in VASP, 4 runs (98 to 103 atoms): 969 to 1,929 s each on 16 vCPUs (AMD EPYC, Intel Xeon).", "r²SCAN+rVV10 elastic constants in VASP, 5 runs (98 to 103 atoms): 1,439 to 4,863 s each on 16 vCPUs (AMD EPYC, Intel Xeon).", "HSE06 levels in VASP, 4 runs (98 to 103 atoms): 563 to 809 s each on 16 vCPUs (AMD EPYC, Intel Xeon).", "r²SCAN optical spectrum in VASP, 4 runs (98 to 103 atoms): 1,358 to 2,195 s each on 16 vCPUs (AMD EPYC, Intel Xeon).", "r²SCAN+rVV10 elastic constants in VASP, with no result: 4,429 s on 16 vCPUs (AMD EPYC)."]}